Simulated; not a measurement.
{"formula": "Sr2ZnGa4Al3", "space_group": "P-4m2", "property": "plasma frequency and Fermi velocity", "method": {"name": "r²SCAN", "program": "The DFT code and BoltzTraP2 26.3.1", "known_error": "In our tests on 28 metals, its plasma frequencies missed the measured ones by 13% in the median and were mostly too high, most of all in the magnets Fe and FeSn, at 1.7 and 2.6 times the measured."}, "notes": ["BoltzTraP2 interpolated the bands from 1632 irreducible k-points. The sums over the Fermi surface are at 300 K, without spin–orbit coupling. The plasma frequency is Drude's, unscreened. All electrons are taken to have one mean free path λ, which isn't calculated. Correlations that make electrons heavier are left out."], "structure": {"cell": {"a": 4.371, "c": 10.963}, "sites": [["Sr", "2g", 0, 0.5, 0.25], ["Zn", "1a", 0, 0, 0], ["Ga", "1c", 0.5, 0.5, 0.5], ["Ga", "1d", 0, 0, 0.5], ["Ga", "2g", 0, 0.5, 0.8663], ["Al", "1b", 0.5, 0.5, 0], ["Al", "2g", 0, 0.5, 0.6331]], "relaxed_in": "r²SCAN", "starting_structure": "a calculated one from the Alexandria database"}, "values": {"plasma_frequency_eV": 4.4, "rms_fermi_velocity_1e5_m_per_s": 8.68, "resistivity_times_mean_free_path_1e-16_ohm_m2": 23.8, "lowest_plasma_frequency_eV": 2.31, "highest_plasma_frequency_eV": 5.13, "resistivity_times_mean_free_path_along_best_axis_1e-16_ohm_m2": 18.1, "resistivity_times_mean_free_path_along_worst_axis_1e-16_ohm_m2": 63.1}, "ground_state": {"method": "r²SCAN", "program": "dft", "energy_above_hull_meV_per_atom": 31, "magnetic_order": "none"}, "notes_on_the_results": {"notes": ["The plasma frequency is 5.13 eV in the ab plane and 2.31 along c, with a root mean square of 4.40. On their own k-mesh, these sums have 0.21 states per eV and atom at the Fermi level.", "The resistivity times λ is 18.1 × 10⁻¹⁶ Ω m² in the ab plane and 63.1 along c, with a harmonic mean of 23.8."]}, "run_times": {"this_property": ["r²SCAN single point with band energies (10 atoms, 256 k-points, bands at 50 k-points): 28 s on 4 vCPUs (AMD EPYC).", "r²SCAN single point with band energies, 8 runs (10 atoms, 256 k-points): from 12 s (bands at 105 k-points) to 44 s (bands at 1,632 k-points) on 16 vCPUs (AMD EPYC), summing to 2.7 min.", "BoltzTraP2, band interpolation and Boltzmann transport, 5 runs (10 atoms): from 3 s (4 bands, 50 irreducible k-points) to 18 s (5 bands, 1,632 irreducible k-points) on 4 vCPUs (AMD EPYC), summing to 45 s.", "Together these used 48 vCPU-minutes."]}}